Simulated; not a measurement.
{"formula": "Ag3PO4", "space_group": "Pmn2_1", "property": "Pockels effect", "method": {"name": "r²SCAN perturbation theory for χ⁽²⁾, the Raman tensors, the Born charges and the vibrations at Γ, in a clamped cell at 0 K and at low optical frequency", "program": "The DFT code, with our own scripts for combining those by Veithen, Gonze and Ghosez's formula", "known_error": "The error of these figures isn't known, since our tests against measurement counted no such run."}, "notes": ["The remaining notes are on the crystal's structure and ground state.", "r²SCAN puts Cu's and Ag's filled d levels too high, so such a compound's gap is typically 0.8 to 1.5 eV too narrow, and can close."], "caution": "The crystal's structure or ground state is in some doubt; see the notes after the results.", "structure": {"cell": {"a": 6.737, "b": 6.17, "c": 5.415}, "sites": [["Ag", "2a", 0, 0.1896, 0], ["Ag", "4b", 0.2128, 0.2924, 0.4663], ["P", "2a", 0, 0.7933, 0.4612], ["O", "2a", 0, 0.0129, 0.5976], ["O", "2a", 0, 0.8275, 0.179], ["O", "4b", 0.1872, 0.6629, 0.5385]], "relaxed_in": "r²SCAN", "starting_structure": "a calculated one from the Open Quantum Materials Database"}, "values": {"largest_r_pm_per_V": null, "largest_n3r_pm_per_V": null, "largest_n3r_over_the_permittivity_along_the_field_pm_per_V": null}, "ground_state": {"method": "r²SCAN", "program": "dft", "energy_above_hull_meV_per_atom": 24, "magnetic_order": "none"}, "notes_on_the_results": {"notes": ["This run failed a check, so its figures are only in these notes, as calculated, and aren't given as values. In r²SCAN the least direct gap is only 0.70 eV, just under our limit of 0.7 eV, below which a response of third order depends strongly on the gap, and may not be converged.", "The electrons' response keeps r²SCAN's own gap, which is about 0.7 eV on its k-mesh, though a mesh can miss the band edges. The cell is clamped, as above its acoustic resonances, so the part that a piezoelectric strain adds is left out.", "r in pm/V, with its electrons' and its ions' parts in brackets, and x, y and z along a, b and c: r₅₁ = +4.49 (+1.68, +2.81), r₁₃ = +2.63 (+1.65, +0.98), r₄₂ = +1.94 (+0.97, +0.97), r₂₃ = +1.11 (+0.99, +0.12), r₃₃ = −0.43 (−0.91, +0.48), and symmetry gives the rest.", "The largest coefficient for any polarisation of the light and direction of the field is 4.64 pm/V, for light polarised at θ = 48° from z and φ = 0° from x, and a field at θ = 75° from z and φ = 0° from x. The clamped permittivity along that field is 11.2.", "Of that coefficient, taken as positive, the electrons give +1.75 pm/V and the ions +2.90. The ions' largest parts come from the vibrations at 129 cm⁻¹ (+1.55 pm/V, with its kinetic energy 61% on O, 26% on Ag and 13% on P), 28 cm⁻¹ (+0.70 pm/V, with 90% on Ag) and 78 cm⁻¹ (+0.40 pm/V, with 90% on Ag).", "The electrons' refractive index n at low frequency is 2.027 for light polarised along a, 1.987 along b and 2.005 along c. A field E changes the refractive index n by −n³rE/2.", "The product n³r reaches 38.1 pm/V, for about the same light and field as r.", "The ratio of n³r to the clamped permittivity along the field reaches 3.41 pm/V, for about the same light and field as r.", "The remaining notes are on the crystal's structure and ground state.", "The crystal lies 24 meV per atom above another structure of this formula, one built by analogy with a form of Ag₃VO₄, in space group C2/c.", "Another structure of this formula, a measured one (COD 1007043) in space group P-43n, lies 12 meV per atom below the crystal."]}, "run_times": {"this_property": ["r²SCAN DFPT Raman tensors and χ⁽²⁾ with their ground state (16 atoms, 80 k-points, 504-point k-mesh for the density and further k-points of its own for the field's response): 25 min on 16 vCPUs (Intel Xeon).", "r²SCAN DFPT Γ-point phonons, permittivity and Born charges with their ground state (16 atoms, 160 k-points, further k-points of its own for the field's response): 4.0 min on 16 vCPUs (Intel Xeon).", "Together these used 7.6 vCPU-hours."]}}